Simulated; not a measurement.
{"formula": "C10H11Br3N4NiO", "space_group": "P-1", "property": "refractive index and optical absorption", "method": {"name": "r²SCAN+rVV10 by independent particles, moved to HSE06's gap, without excitons, local fields, phonons or spin–orbit coupling", "program": "dft", "known_error": "We have no test on magnets, and in our tests on 54 other crystals with direct gaps over 1.2 eV, it missed the refractive index measured below the gap by 3% on average."}, "notes": ["In a magnet one shift for all transitions is crude, and those within an ion's own shell, which colour many such crystals, are missing.", "The onsets share the error of HSE06's gap. In our tests on 44 magnetic insulators of 3d metals, HSE06 missed the measured gap, mostly an edge of absorption, by 0.7 eV on average, and was usually too wide.", "Coordinates of k are in the reciprocal axes of the conventional cell.", "The remaining notes are on the crystal's structure and ground state.", "Without a U, the gap in r²SCAN+rVV10 of a compound with moments on an open d shell can be several times too narrow.", "r²SCAN+rVV10 can choose the wrong magnetic order, or give one to a crystal that really has none."], "caution": "The crystal's structure or ground state is in some doubt; see the notes after the results.", "structure": {"cell": {"a": 8.117, "b": 9.351, "c": 10.509, "alpha": 90.38, "beta": 102.92, "gamma": 112.29}, "sites": [["Ni", "2i", 0.086, 0.1085, 0.1632], ["C", "2i", 0.0125, 0.387, 0.1834], ["C", "2i", 0.0795, 0.5134, 0.826], ["C", "2i", 0.2149, 0.4437, 0.248], ["C", "2i", 0.254, 0.818, 0.9222], ["C", "2i", 0.2653, 0.5702, 0.8865], ["C", "2i", 0.3547, 0.7258, 0.9363], ["C", "2i", 0.3706, 0.9364, 0.2464], ["C", "2i", 0.408, 0.866, 0.6265], ["C", "2i", 0.4232, 0.3188, 0.3225], ["C", "2i", 0.4501, 0.1765, 0.3155], ["O", "2i", 0.0059, 0.0545, 0.3373], ["N", "2i", 0.0745, 0.7632, 0.8641], ["N", "2i", 0.2708, 0.3146, 0.2512], ["N", "2i", 0.3124, 0.05, 0.2359], ["N", "2i", 0.4597, 0.0175, 0.6714], ["H", "2i", 0.0074, 0.3925, 0.7865], ["H", "2i", 0.0541, 0.0546, 0.6488], ["H", "2i", 0.0931, 0.1103, 0.4195], ["H", "2i", 0.2434, 0.4997, 0.3471], ["H", "2i", 0.2926, 0.5327, 0.1923], ["H", "2i", 0.2962, 0.8202, 0.1979], ["H", "2i", 0.3153, 0.9405, 0.9579], ["H", "2i", 0.338, 0.4932, 0.8936], ["H", "2i", 0.3873, 0.0877, 0.6466], ["H", "2i", 0.5002, 0.7747, 0.9836], ["H", "2i", 0.4727, 0.5779, 0.6167], ["Br", "2i", 0.144, 0.1587, 0.9351], ["Br", "2i", 0.1823, 0.7523, 0.5132], ["Br", "2i", 0.2822, 0.2774, 0.6037]], "relaxed_in": "r²SCAN+rVV10", "starting_structure": "a measured one from the Crystallography Open Database"}, "values": {"refractive_index_at_long_wavelengths": 1.79, "electronic_permittivity": 3.19, "refractive_index_at_589_nm": 1.83, "refractive_index_at_589_nm_by_polarisation": {"at 23° from c": 1.63, "at 30° from b": 1.88, "at 29° from a": 1.97}, "birefringence_at_long_wavelengths": 0.307, "birefringence_at_589_nm": 0.342, "abbe_number": 24, "onset_of_direct_absorption_at_1_per_μm_eV": 4.07, "onset_above_band_gap_eV": 0.38, "onset_of_direct_absorption_at_10_per_μm_eV": 4.34, "direct_absorption_at_589_nm_per_μm": 0, "efficiency_of_an_ideal_solar_cell_0.5_μm_thick_by_direct_absorption_percent": 0.1}, "ground_state": {"method": "r²SCAN+rVV10", "program": "dft", "energy_above_hull_meV_per_atom": 236, "magnetic_order": "ferromagnetic", "kind_of_order_is_decided_in_this_method": false}, "notes_on_the_results": {"notes": ["Every transition is moved up by 1.29 eV, which makes the least direct gap 3.72 eV, as in HSE06. The band gap in HSE06 is 3.69 eV, and without phonons nothing is absorbed between the two.", "The transition across r²SCAN+rVV10's least direct gap, at the zone-boundary point k = (0, 0.5, 0), is weak: its Kane energy 2|p|²/m is 0.02 eV, as a mean over polarisations. The first transition at that point whose mean Kane energy is 1 eV or more lies 0.89 eV higher.", "Direct absorption that is under 1 per μm, but can still matter in a thick piece, begins at the least direct gap of 3.72 eV.", "Some polarisation reaches 1 per μm at 3.88 eV, and at 4.44 eV all of them do, a spread of 0.56 eV. The first polarisation lies at 28° from c and the last at 56° from b, 86° apart. In between, the strongest absorption falls back to 0.84 per μm, at 4.02 eV.", "Up to 11 eV, the mean ε₂, smoothed by 0.1 eV, has peaks of 2.0 at 4.9 eV and 3.4 at 6.5 eV.", "The remaining notes are on the crystal's structure and ground state.", "Its volume ends 5% smaller than in the measured structure from which it began. The calculation leaves out thermal and zero-point expansion.", "The magnetic order is undecided, since the lowest states are too close to rank with confidence.", "The gap depends on the order: in r²SCAN+rVV10 and on the same k-points, another state, with opposed spins and no net moment, has a gap that is 0.05 eV wider."]}, "run_times": {"this_property": ["HSE06 single point with band energies (60 atoms, 12 k-points, bands at 6 k-points, spin-polarised): 2.6 min on 32 vCPUs (Intel Xeon).", "r²SCAN+rVV10 single point with independent-particle optics (60 atoms, 72 k-points, 289 bands, k·p interpolation between the k-points, spin-polarised): 5.7 min on 16 vCPUs (Intel Xeon).", "r²SCAN+rVV10 single point with independent-particle optics (60 atoms, 72 k-points, 1 k-point for the optics, 91 empty bands, spin-polarised): 5.8 min on 16 vCPUs (Intel Xeon).", "Together these used 4.5 vCPU-hours."]}}